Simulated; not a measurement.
{"formula": "Be2(BO3)(OH)", "space_group": "Pbca", "property": "the electronic and static permittivities, Born charges and optical vibrations at Γ", "method": {"name": "the dielectric response, starting from the crystal as relaxed in r²SCAN+rVV10", "program": "our DFT code", "run_in": "r²SCAN+rVV10", "as_run": ["Our DFT code calculated the response to a field by perturbation theory in r²SCAN, and the vibrations at Γ from displacements in r²SCAN+rVV10, for the relaxed crystal."], "by_quantity": ["birefringence: r²SCAN, of the electrons alone, at long wavelengths; in size", "electronic permittivity: r²SCAN", "refractive index: r²SCAN, of the electrons alone, at long wavelengths"], "in_general": "Perturbation theory gives the electronic permittivity and, except in most magnets, the Born charges. Where it can't take the ground state's functional, another stands in. Harmonic vibrations give the ions' part. Against measurements, r²SCAN's electronic permittivity was typically 5% off (HSE06's 2%), at worst 31% high or 66% low, and the top frequency 3%. Across 120 crystals, r²SCAN's static permittivity was typically 4% off below 20, and 21% above. Our DFT code gives the electrons' response and force constants. A repeat uses VASP. Our own scripts take slopes where runs give only forces or Berry phases, impose symmetry and sum rules, find the modes, and apply Gonze and Lee's formulas."}, "notes": ["Our DFT code calculated the response to a field by perturbation theory in r²SCAN, and the vibrations at Γ from displacements in r²SCAN+rVV10, for the relaxed crystal."], "values": {"electronic_permittivity": "2.56 (in r²SCAN)", "static_permittivity": 4.7, "refractive_index": "1.601 (in r²SCAN)", "birefringence": "0.075 (in r²SCAN)", "lowest_optical_vibration_at_Γ_in_cm⁻¹": 86, "highest_vibration_at_Γ_without_the_longitudinal_shift_in_cm⁻¹": 3564, "highest_vibration_at_Γ_with_the_longitudinal_shift_in_cm⁻¹": 3565}, "structure": {"cell": {"a": 4.42, "b": 9.687, "c": 12.059}, "sites": [["Be", "8c", 0.2226, 0.2342, 0.068], ["Be", "8c", 0.2407, -0.0017, 0.1889], ["H", "8c", 0.0369, 0.1901, 0.7254], ["B", "8c", 0.2271, 0.1028, 0.3946], ["O", "8c", 0.0824, 0.5963, 0.1011], ["O", "8c", 0.1169, 0.6853, 0.4671], ["O", "8c", 0.1178, 0.534, 0.313], ["O", "8c", 0.2047, 0.1663, 0.6764]], "relaxed_in": "r²SCAN+rVV10", "starting_structure": "a calculated one from the Materials Project"}, "notes_on_the_results": {"notes": ["Electronic permittivity ε∞, with the ions held: 2.69 along a, 2.45 along b and 2.55 along c, with a mean of 2.56. Well below the gap and above the vibrations, the mean gives a refractive index of 1.601, and the birefringence is 0.075.", "Born charges in e, as means over directions, with their range over an element's sites: Be +1.85 to +1.86, H +0.55, B +2.08, O −1.63 to −1.45.", "Static permittivity, with the ions free and the cell held: 5.02 along a, 4.42 along b and 4.73 along c, with a mean of 4.72. Of the 2.16 that the ions add to the mean, 0.45 comes from the vibration at 771 cm⁻¹ (kinetic energy 77% Be and 19% O) and 0.24 from that at 744 cm⁻¹ (64% Be and 34% O). The polar vibrations' mean frequency, weighted by what each adds and taken over inverse squares, is 712 cm⁻¹. That leaves out those under 290 cm⁻¹, which together add only 0.07.", "Optical vibrations at Γ, without the longitudinal shift, run from 86 to 3564 cm⁻¹, and number 189. The lowest one's kinetic energy is 73% O, 14% Be and 12% B, and the highest one's 94% H. With the field that a long polar wave brings, the highest frequency in any direction is 3565 cm⁻¹."]}, "run_times": {"this_calculation": ["Our DFT code, r²SCAN+rVV10 finite-difference Γ-point phonons with their ground state (64 atoms, 20 k-points): 4.5 min on 16 vCPUs (AMD EPYC).", "Our DFT code, r²SCAN DFPT permittivity and Born charges with their ground state (64 atoms, 20 k-points, further k-points of its own for the field's response): 21 s on 16 vCPUs (AMD EPYC).", "Together these used 77 vCPU-minutes."]}}